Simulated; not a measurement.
{"title": "COF₂ breaking its C–F bond, on bare GaP(110)", "sort": "an etchant's dissociation", "process": "chemical etching, by neutral molecules or atoms in a vacuum, with no ions, light or solvent", "equation": "the surface + COF₂(g) → COF (on 1 P) + F (on 1 Ga)", "notation": "A star marks an atom that is bound to the rest of the solid, a dot a dangling bond, and (g) one molecule or atom in the gas.", "surface": "bare GaP(110).", "molecules": ["COF₂, carbonyl fluoride"], "series": [{"series": "A molecule breaks one of its bonds on a bare surface (the surface: bare GaP(110))", "what_changes": "the etchant", "here": "COF₂"}, {"series": "A molecule breaks one of its bonds on a bare surface (the etchant: COF₂)", "what_changes": "the surface and its site", "here": "bare GaP(110)"}], "method": {"slab": "The slab was cut from the bulk crystal, with 5 atomic layers and a bare, relaxed back. The lowest 2 are held. For this record DFT relaxed all but the 24 held atoms of the slab's 60 (Ga₃₀P₃₀), in a periodic cell of 11.53 by 10.87 Å at 90° (1.25 nm²) that is 25 Å high.", "dft": "Plane-wave PAW DFT, with a cutoff of 570 eV (around which the plane waves fade out), a 2×2 mesh of k-points shifted from Γ by 0.5 and 0.5 of a step, Gaussian smearing of 0.01 eV and a dipole correction. Each gas is one molecule in a box, at the same cutoff. Structures were converged on r²SCAN+rVV10's own forces, to 0.03 eV/Å unless a doubt says otherwise, by our optimiser, in which a learned potential only chooses the next point. Each energy is then a single point with a search for lower electronic states, magnetic ones included. The values in HSE06-D3(BJ), rev-vdW-DF2, RPBE and ωB97M-V are such single points on r²SCAN+rVV10's structures, and not those methods' own minima or saddles. RPBE has no dispersion term, so can put a state that dispersion binds, as it does a large adsorbed molecule, far too high.", "search": "Paths were searched with the potential PET-MAD (PET-MAD-S 1.6, learned from r²SCAN without spin), with D3(BJ) added. From 4 choices of reacting atoms it relaxed 107 poses with the bonds half made, tried to climb from 16 of them to saddles, and drove the bonds from 10 other starts, and found 10 paths, repeats included. The choices were of these sorts: with only F drawn to Ga; with F drawn to Ga and C to P; with F drawn to Ga and C to Ga. 5 of the lowest paths were then tried in DFT. Each saddle has a negative curvature in DFT, and was followed down on both sides. A lower path, or another reaction altogether, may exist. Any barrier between the gas and the path's start wasn't searched for in DFT. Beside those counts, a second search from 40 new starts, with another learned potential, offered DFT two further paths. The lowest product was sought from poses of the whole gas, and then by 433 relaxations in another learned potential, with the fragments set down at random sites or as in like cases' products. DFT relaxed 4 of the forms that those searches gave. The times that are listed leave out those searches' runs on the potentials. ", "zero_point_terms": "They are harmonic, from the vibrations of 12 atoms at and around the reacting bonds, with all the others held.", "warnings": "The optimiser's points go through the program's interface for dynamics, which can warn of a trajectory's energy whenever the search jumps to an unrelated structure. A real change of electronic state at a given structure shows against its single point, and is then listed as a doubt."}, "known_errors": ["This sort of step hasn't been checked against measurements. Where 17 saddles from the same search were set against experiments, mostly for small molecules on silicon and metals, r²SCAN+rVV10's energy from the gas was off by 0.38 eV on average (70% of their mean size), and too low in 16.", "In a random 44 steps with a whole barrier, a harder search from another seed moved that by a mean 0.04 eV (3%), and lowered no highest saddle by over 0.05 eV, but in two it found only a barrier 0.3 or 0.5 eV (5 or 48%) higher. Of eight with a partial or stray path, it lowered one by 1.05 eV (75% of those barriers' mean). Of 11 with no barrier, it gave a saddle in one. ", "Energies are electronic ones, extrapolated to no smearing, with no zero-point, thermal or entropy terms and no spin–orbit coupling. They hold for this slab and coverage, and the slab's size wasn't varied for this case.", "The usual search tries only some starts, at nearby pairs of sites, so for a dissociation it can miss a much easier route, such as an attack from another side or by a farther atom."], "reacting_bonds": {"mechanism_searched": "One C–F bond parts. The halves were drawn towards open atoms of the surface, but are free to end anywhere, or to part further.", "site_and_mechanism": "with F drawn to Ga and C to P", "bonds_to_break": ["F63–C61"], "pairs_that_the_search_drew_together": ["Ga49–F63", "P56–C61"]}, "outcome": "Two saddles were found on the path. The lowest product found with no other bond of the gas parted is another form of COF (on 1 P) + F (on 1 Ga). ", "values": [{"quantity": "barrier", "definition": "The energy of saddle 2 less that of intermediate 1. It's the path's largest rise from a minimum to a later saddle. Each method takes its own largest such value, among the sound states that it calculated, so in RPBE and ωB97M-V it's from the path's start to saddle 1.", "eV": {"r²SCAN+rVV10": 0.08, "HSE06-D3(BJ)": 0.18, "rev-vdW-DF2": 0.05, "RPBE": 0.16, "ωB97M-V": 0.22}, "agreement": "The slab's 4 methods with dispersion span 0.17 eV.", "zero_point_term_to_add_eV": {"r²SCAN+rVV10": -0.03}}, {"quantity": "saddle's energy from the gas", "definition": "The energy of saddle 1 less that of the reactants apart. It's negative where the saddle lies below the gas's level.", "eV": {"r²SCAN+rVV10": -0.5, "HSE06-D3(BJ)": -0.35, "rev-vdW-DF2": -0.36, "RPBE": 0.26, "ωB97M-V": -0.35}, "agreement": "The slab's 4 methods with dispersion agree on the sign, and span 0.15 eV, or 30% of r²SCAN+rVV10's value. RPBE, without dispersion, has the opposite sign to r²SCAN+rVV10.", "zero_point_term_to_add_eV": {"r²SCAN+rVV10": 0.01}}, {"quantity": "reverse barrier", "definition": "The energy of saddle 1 less that of the path's end. It's the largest such rise on the way back from the path's end.", "eV": {"r²SCAN+rVV10": 0.79, "HSE06-D3(BJ)": 0.75, "rev-vdW-DF2": 0.83, "RPBE": 0.83, "ωB97M-V": 0.86}, "agreement": "The slab's 4 methods with dispersion span 0.11 eV, or 14% of r²SCAN+rVV10's value.", "zero_point_term_to_add_eV": {"r²SCAN+rVV10": 0.01}}, {"quantity": "largest rise", "definition": "Each method's own largest rise from one state to a later one, between the reactants and the products, among the states that it calculated. In r²SCAN+rVV10 it's from intermediate 1 to saddle 2.", "eV": {"r²SCAN+rVV10": 0.08, "HSE06-D3(BJ)": 0.18, "rev-vdW-DF2": 0.05, "RPBE": 0.26, "ωB97M-V": 0.22}, "agreement": "The slab's 4 methods with dispersion span 0.17 eV.", "zero_point_term_to_add_eV": {"r²SCAN+rVV10": -0.03}}, {"quantity": "adsorption energy", "definition": "The energy of the path's start less that of the reactants apart. It's negative where the gas binds, before it reacts. Only places near the reacting sites were searched.", "eV": {"r²SCAN+rVV10": -0.57, "HSE06-D3(BJ)": -0.5, "rev-vdW-DF2": -0.4, "RPBE": 0.1, "ωB97M-V": -0.57}, "agreement": "The slab's 4 methods with dispersion agree on the sign, and span 0.17 eV, or 30% of r²SCAN+rVV10's value. RPBE, without dispersion, has the opposite sign to r²SCAN+rVV10.", "zero_point_term_to_add_eV": {"r²SCAN+rVV10": 0.03}}, {"quantity": "reaction energy", "definition": "The energy of the path's end less that of the reactants apart. It's negative where the step releases energy. The product is the minimum in which this path ends, and may not be the lowest.", "eV": {"r²SCAN+rVV10": -1.29, "HSE06-D3(BJ)": -1.1, "rev-vdW-DF2": -1.19, "RPBE": -0.57, "ωB97M-V": -1.21}, "agreement": "The slab's 4 methods with dispersion agree on the sign, and span 0.19 eV, or 15% of r²SCAN+rVV10's value. RPBE, without dispersion, has the same sign as r²SCAN+rVV10.", "zero_point_term_to_add_eV": {"r²SCAN+rVV10": -0.01}}, {"quantity": "reaction energy to the lowest product found", "definition": "The energy of the same bond's splitting, to the lowest product of a separate search over sites and conformers, which a learned potential proposed and DFT relaxed. No path to that product is given. This case's series take this value. In it C61 is bonded to O62, F64 and P55; F63 is bonded to Ga49.", "eV": {"r²SCAN+rVV10": -1.58, "HSE06-D3(BJ)": -1.43, "rev-vdW-DF2": -1.46, "RPBE": -0.84, "ωB97M-V": -1.55}, "agreement": "The slab's 4 methods with dispersion agree on the sign, and span 0.15 eV, or 9% of r²SCAN+rVV10's value. RPBE, without dispersion, has the same sign as r²SCAN+rVV10."}], "rate_constants": {"about": "log₁₀ of rates in s⁻¹ over one saddle at one site, by harmonic transition-state theory. Each takes its method's energies, and r²SCAN+rVV10's quantum vibrations of the atoms that the zero-point terms cover, with those under 50 cm⁻¹ raised to that. The spread is that of the methods with dispersion. It isn't the whole error, since tunnelling, other paths, anharmonic motion and the other atoms' entropy are left out. None is given where a barrier is too low for the theory, or from a molecule that the method binds by under 3kT. They haven't been checked against measurements, and aren't rates of growth or etching.", "tables": [{"of": "From the gas over saddle 1. It's for a free site and an ideal gas at 1 Torr, and holds while adsorbed molecules mostly desorb again. None is given where they would mostly fill the site.", "rates": [{"celsius": 250, "log10_per_second": {"r²SCAN+rVV10": null, "HSE06-D3(BJ)": 3.8, "rev-vdW-DF2": 3.8, "RPBE": -2.1, "ωB97M-V": 3.7}}, {"celsius": 600, "log10_per_second": {"r²SCAN+rVV10": 3.6, "HSE06-D3(BJ)": 2.8, "rev-vdW-DF2": 2.8, "RPBE": -0.7, "ωB97M-V": 2.8}, "spread_in_decades": 0.8}]}, {"of": "From intermediate 1 over saddle 2. The molecule can desorb instead, so this doesn't rank gases by how readily they react. In ωB97M-V another of the path's rises is larger, so there the step can be slower than this.", "rates": [{"celsius": 25, "log10_per_second": {"r²SCAN+rVV10": 11.5, "HSE06-D3(BJ)": 9.9, "rev-vdW-DF2": null, "RPBE": null, "ωB97M-V": 11.0}}, {"celsius": 250, "log10_per_second": {"r²SCAN+rVV10": 12.0, "HSE06-D3(BJ)": 11.1, "rev-vdW-DF2": null, "RPBE": null, "ωB97M-V": 11.7}}, {"celsius": 600, "log10_per_second": {"r²SCAN+rVV10": 12.3, "HSE06-D3(BJ)": 11.7, "rev-vdW-DF2": null, "RPBE": null, "ωB97M-V": 12.1}}]}, {"of": "Backwards from the path's end over saddle 1.", "rates": [{"celsius": 25, "log10_per_second": {"r²SCAN+rVV10": -1.4, "HSE06-D3(BJ)": -0.7, "rev-vdW-DF2": -2.1, "RPBE": -2.0, "ωB97M-V": -2.7}, "spread_in_decades": 2.0}, {"celsius": 250, "log10_per_second": {"r²SCAN+rVV10": 4.4, "HSE06-D3(BJ)": 4.8, "rev-vdW-DF2": 4.0, "RPBE": 4.1, "ωB97M-V": 3.7}, "spread_in_decades": 1.1}, {"celsius": 600, "log10_per_second": {"r²SCAN+rVV10": 7.5, "HSE06-D3(BJ)": 7.7, "rev-vdW-DF2": 7.3, "RPBE": 7.3, "ωB97M-V": 7.1}, "spread_in_decades": 0.6}]}]}, "states": {"about": "All of these are r²SCAN+rVV10's, unless a key names another method. An atom's number is its place in the cell, and a bonded neighbour is any atom within about 1.3 times the sum of the covalent radii, which at a saddle can be a mere contact. Energies count from the surface before the step, with any arriving gas far away. An imaginary wavenumber is from DFT's curvature along a direction that the optimiser's model gave, so its size is a lower limit. Stiff vibrations are the harmonic ones above 1300 cm⁻¹, of the atoms around the reacting bonds alone. A slab's gap and edges are those of the whole thin slab at its k-points, surface states and underside included, so they aren't the material's own. Those points omit Γ, so they can overstate even the slab's gap, and serve only to compare states. Where a molecule has no bound empty level, its LUMO is a state of its box. The dipole is the whole cell's, and is positive where its positive end is on top.", "in_order": [{"state": "the surface before the step", "is": "a minimum", "bonded_neighbours_Å": {"Ga49": "P59 2.31, P55 2.31, P43 2.32", "P56": "Ga52 2.31, Ga50 2.31, Ga39 2.37"}, "bader_charges_e": {"Ga49": 0.84, "P56": -0.8}, "gap_eV": {"r²SCAN+rVV10": 1.84, "HSE06-D3(BJ)": 2.26}, "band_edges_from_the_vacuum_eV": {"r²SCAN+rVV10": {"highest_filled": -5.87, "lowest_empty": -4.03}, "HSE06-D3(BJ)": {"highest_filled": -6.09, "lowest_empty": -3.83}}, "dipole_e_Å": 0.0}, {"state": "the arriving gas", "is": "a molecule of COF₂", "lengths_Å": {"F63–C61": 1.32}, "stiff_vibrations_per_cm": [1957], "bonded_neighbours_Å": {"C61": "O62 1.17, F64 1.32, F63 1.32", "F63": "C61 1.32"}, "bader_charges_e": {"C61": 2.49, "F63": -0.65}, "homo_lumo_gap_eV": {"r²SCAN+rVV10": 7.52, "HSE06-D3(BJ)": 9.08}}, {"state": "the path's start", "is": "a minimum", "energy_eV": -0.57, "lengths_Å": {"F63–C61": 1.3, "Ga49–F63": 3.6, "P56–C61": 3.24}, "stiff_vibrations_per_cm": [1849], "bonded_neighbours_Å": {"Ga49": "P55 2.31, P59 2.31, P43 2.32", "P56": "Ga52 2.31, Ga50 2.32, Ga39 2.38", "C61": "O62 1.19, F64 1.30, F63 1.30", "F63": "C61 1.30"}, "bader_charges_e": {"Ga49": 0.83, "P56": -0.85, "C61": 2.53, "F63": -0.67, "sum over the atoms from the gas": -0.04}, "gap_eV": {"r²SCAN+rVV10": 1.85, "HSE06-D3(BJ)": 2.27}, "dipole_e_Å": 0.3, "other_bonds_since_the_reactants": "Ga51–O62 formed"}, {"state": "saddle 1", "is": "a saddle", "energy_eV": -0.5, "lengths_Å": {"F63–C61": 1.32, "Ga49–F63": 3.17, "P56–C61": 2.65}, "imaginary_wavenumber_per_cm": 106, "stiff_vibrations_per_cm": [1689], "bonded_neighbours_Å": {"Ga49": "P55 2.30, P59 2.31, P43 2.33", "P56": "Ga52 2.32, Ga50 2.34, Ga39 2.38", "C61": "O62 1.21, F64 1.31, F63 1.32", "F63": "C61 1.32"}, "bader_charges_e": {"Ga49": 0.84, "P56": -0.81, "C61": 2.38, "F63": -0.68, "sum over the atoms from the gas": -0.22}, "gap_eV": {"r²SCAN+rVV10": 1.84, "HSE06-D3(BJ)": 2.27}, "dipole_e_Å": 0.1, "other_bonds_since_the_reactants": "Ga51–O62 formed"}, {"state": "intermediate 1", "is": "a minimum", "energy_eV": -0.78, "lengths_Å": {"F63–C61": 1.42, "Ga49–F63": 2.8, "P56–C61": 2.0}, "stiff_vibrations_per_cm": [1324], "bonded_neighbours_Å": {"Ga49": "P55 2.29, P59 2.32, P43 2.34", "P56": "C61 2.00, Ga52 2.35, Ga39 2.39, Ga50 2.39", "C61": "O62 1.27, F64 1.36, F63 1.42, P56 2.00", "F63": "C61 1.42"}, "bader_charges_e": {"Ga49": 0.88, "P56": -0.45, "C61": 1.76, "F63": -0.67, "sum over the atoms from the gas": -0.86}, "gap_eV": {"r²SCAN+rVV10": 1.76, "HSE06-D3(BJ)": 2.19}, "dipole_e_Å": -0.2, "other_bonds_since_the_reactants": "Ga51–O62 formed"}, {"state": "saddle 2", "is": "a saddle", "energy_eV": -0.7, "lengths_Å": {"F63–C61": 1.62, "Ga49–F63": 2.22, "P56–C61": 1.96}, "imaginary_wavenumber_per_cm": 183, "stiff_vibrations_per_cm": [1461], "bonded_neighbours_Å": {"Ga49": "F63 2.22, P55 2.31, P43 2.33, P59 2.37", "P56": "C61 1.96, Ga52 2.37, Ga39 2.39, Ga50 2.39", "C61": "O62 1.24, F64 1.35, F63 1.62, P56 1.96", "F63": "C61 1.62, Ga49 2.22"}, "bader_charges_e": {"Ga49": 1.0, "P56": -0.35, "C61": 1.58, "F63": -0.65, "sum over the atoms from the gas": -1.02}, "gap_eV": {"r²SCAN+rVV10": 1.78, "HSE06-D3(BJ)": 2.22}, "dipole_e_Å": -0.16, "other_bonds_since_the_reactants": "Ga51–O62 formed"}, {"state": "the path's end", "is": "a minimum", "energy_eV": -1.29, "lengths_Å": {"F63–C61": 2.74, "Ga49–F63": 1.8, "P56–C61": 1.86}, "stiff_vibrations_per_cm": [1795], "bonded_neighbours_Å": {"Ga49": "F63 1.80, P55 2.36, P59 2.37, P43 2.38", "P56": "C61 1.86, Ga52 2.38, Ga50 2.39, Ga39 2.43", "C61": "O62 1.19, F64 1.33, P56 1.86", "F63": "Ga49 1.80"}, "bader_charges_e": {"Ga49": 1.21, "P56": -0.12, "C61": 1.27, "F63": -0.76, "sum over the atoms from the gas": -1.33}, "gap_eV": {"r²SCAN+rVV10": 1.76, "HSE06-D3(BJ)": 2.2}, "dipole_e_Å": -0.24}]}, "structures": {"about": "Positions in Å of the reacting groups and the atoms that hold them, with the vacuum along +z. The minima and saddles are r²SCAN+rVV10's. The slab is periodic in its plane, so two bonded atoms may be printed a cell apart.", "the path's start": "Ga39 5.78 -2.73 12.02; P43 3.85 -1.38 11.98; Ga49 3.84 0.39 13.48; Ga50 3.84 -5.07 13.48; Ga51 7.67 0.29 13.61; Ga52 7.72 -5.08 13.47; P55 5.75 1.52 14.08; P56 5.78 -3.95 14.06; P59 1.91 1.51 14.09; C61 6.84 -1.63 16.06; O62 7.67 -1.17 15.33; F63 5.61 -1.23 16.17; F64 7.09 -2.56 16.94", "saddle 1": "Ga39 5.78 -2.71 11.96; P43 3.85 -1.37 11.97; Ga49 3.82 0.39 13.49; Ga50 3.83 -5.05 13.50; Ga51 7.61 0.19 13.66; Ga52 7.78 -5.08 13.47; P55 5.74 1.52 14.09; P56 5.82 -3.94 14.00; P59 1.89 1.51 14.10; C61 6.44 -1.95 15.64; O62 7.37 -1.37 15.13; F63 5.20 -1.47 15.66; F64 6.61 -2.75 16.67", "saddle 2": "Ga39 5.77 -2.65 11.78; P43 3.83 -1.36 11.88; Ga49 3.93 0.16 13.65; Ga50 3.72 -5.01 13.53; Ga51 7.54 0.04 13.72; Ga52 7.85 -5.03 13.50; P55 5.76 1.48 14.11; P56 5.81 -3.87 13.83; P59 1.96 1.38 14.15; C61 6.01 -2.35 15.06; O62 6.96 -1.56 14.92; F63 4.59 -1.59 14.85; F64 5.80 -2.81 16.31", "the path's end": "Ga39 5.75 -2.62 11.86; P43 3.83 -1.32 11.96; Ga49 3.85 0.12 13.86; Ga50 3.64 -5.15 13.52; Ga51 7.64 0.35 13.58; Ga52 7.89 -5.15 13.45; P55 5.75 1.51 14.13; P56 5.77 -4.11 13.78; P59 1.94 1.50 14.12; C61 6.02 -2.92 15.18; O62 6.78 -2.00 15.19; F63 3.90 -1.19 15.09; F64 5.32 -3.27 16.27"}, "run_times": ["search for the step's paths with the learned potential PET-MAD and D3(BJ) (64 atoms): 1,090 s on 16 vCPUs (Intel Xeon).", "starts for a second search with the learned potential PET-MAD and D3(BJ) (64 atoms): 136 s on 8 vCPUs (Intel Xeon).", "searches for saddles and their ends with a learned potential, and not DFT (64 atoms): 133 s on one shared H100.", "single points on a second search's paths with the learned potential PET-MAD and D3(BJ) (64 atoms): 29 s on 4 vCPUs (AMD EPYC).", "r²SCAN+rVV10 relaxation, with the learned potential PET-MAD choosing the steps, 9 runs (60 to 64 atoms): 58 to 255 s each on 16 vCPUs (AMD EPYC, AMD EPYC 9755, Intel Xeon, Intel Xeon 6975P-C).", "r²SCAN+rVV10 single point, with a search for lower electronic states, 14 runs (60 to 64 atoms): 77 to 287 s each on 16 vCPUs (AMD EPYC, AMD EPYC 9755, Intel Xeon, Intel Xeon 6975P-C, Intel Xeon Platinum 8488C).", "r²SCAN+rVV10 relaxation of a molecule in the DFT code, with the learned potential PET-MAD choosing the steps (4 atoms): 18 s on 8 vCPUs (AMD EPYC).", "r²SCAN+rVV10 single point of a molecule in the DFT code, with a search for lower electronic states (4 atoms): 19 s on 8 vCPUs (AMD EPYC).", "r²SCAN+rVV10 search for saddles and their ends in the DFT code, with the learned potential PET-MAD choosing the steps (64 atoms): 913 s on 16 vCPUs (AMD EPYC).", "rev-vdW-DF2 single point, with a search for lower electronic states, 2 runs (60 to 64 atoms): 128 to 171 s each on 16 vCPUs (AMD EPYC 9755, Intel Xeon).", "RPBE single point, with a search for lower electronic states, 2 runs (60 to 64 atoms): 47 to 80 s each on 16 vCPUs (AMD EPYC, Intel Xeon 6975P-C).", "HSE06-D3(BJ) single point, with a search for lower electronic states, 2 runs (60 to 64 atoms): 18 to 20 s each on one H100.", "ωB97M-V single point, with a search for lower electronic states, 2 runs (60 to 64 atoms): 47 to 52 s each on one H100.", "rev-vdW-DF2 single point of a molecule in the DFT code, with a search for lower electronic states (4 atoms): 10 s on 8 vCPUs (AMD EPYC).", "RPBE single point of a molecule in the DFT code, with a search for lower electronic states (4 atoms): 6 s on 8 vCPUs (AMD EPYC).", "HSE06-D3(BJ) single point of a molecule in the DFT code, with a search for lower electronic states (4 atoms): 17 s on 8 vCPUs (AMD EPYC).", "ωB97M-V single point of a molecule in the DFT code, with a search for lower electronic states (4 atoms): 43 s on 8 vCPUs (AMD EPYC).", "rev-vdW-DF2 single points on 3 structures in the DFT code, with a search for lower electronic states (64 atoms): 408 s on 16 vCPUs (Intel Xeon).", "RPBE single points on 3 structures in the DFT code, with a search for lower electronic states (64 atoms): 240 s on 16 vCPUs (Intel Xeon).", "HSE06-D3(BJ) single points on 3 structures in the DFT code, with a search for lower electronic states (64 atoms): 58 s on one H100.", "ωB97M-V single points on 3 structures in the DFT code, with a search for lower electronic states (64 atoms): 157 s on one H100.", "r²SCAN+rVV10 force constants by finite differences in the DFT code, 6 runs (60 to 64 atoms): 416 to 1,218 s each on 16 vCPUs (AMD EPYC, Intel Xeon).", "r²SCAN+rVV10 force constants by finite differences in the DFT code (4 atoms): 56 s on 8 vCPUs (AMD EPYC).", "r²SCAN+rVV10 search for a saddle and its ends in the DFT code, with the learned potential PET-MAD choosing the steps, 2 runs (64 atoms): 348 to 550 s each on 16 vCPUs (AMD EPYC, Intel Xeon).", "rev-vdW-DF2 single points on 5 structures in the DFT code, with a search for lower electronic states (64 atoms): 484 s on 16 vCPUs (Intel Xeon).", "RPBE single points on 5 structures in the DFT code, with a search for lower electronic states (64 atoms): 402 s on 16 vCPUs (Intel Xeon).", "HSE06-D3(BJ) single points on 5 structures in the DFT code, with a search for lower electronic states (64 atoms): 103 s on one H100.", "ωB97M-V single points on 5 structures in the DFT code, with a search for lower electronic states (64 atoms): 264 s on one H100."]}